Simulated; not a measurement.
{"formula": "Sc4Rh3", "space_group": "R-3m", "property": "orbital make-up of the electronic states", "method": {"name": "r²SCAN, with Löwdin's projections of the states", "program": "our DFT code", "known_error": "In our tests on 61 crystals, our DFT code and VASP agreed within 0.05 eV on a centre and 1 point on a share nine times in ten, but another choice of orbitals often changes a share by 10 to 60% of itself, and typically moves a centre by 0.1 eV, or by 0.3 for an early metal's d and 0.7 for a metal's p."}, "notes": ["Our DFT code projects the states on free atoms' orbitals, made orthogonal by Löwdin's method, and our own script averages over energy, so counts and shares are approximate.", "A shell's centre is the mean energy of the middle 80% of its filled states, over all its element's atoms, and its marks are the means around their 10% and 90% points. Its count includes its share of the bonds, so a formally empty shell has one too.", "Energies are from the Fermi level, and states are counted down to −12 eV, or −17 for Sc 3d. A shell may have gaps between its marks, so its centre is a mean and needn't be a level. Weight in a distant band can pull a mark far out, and the centre too.", "Densities of states are of both spins, and are converged to about 5%, except beside narrow peaks and in dips. Those at the Fermi level are averaged over about 0.1 eV, so beside a steep edge they take in its tail.", "The rest of the states lies in shells that aren't named, such as most elements' outer s, or in no orbital, as between the atoms. Most metals' empty p shells aren't projected on, so their neighbours' counts and shares take in part of that weight.", "The d shell of Sc is wide enough to take in part of the neighbours' states, so its weight in the filled states and at the Fermi level can be too high."], "structure": {"cell": {"a": 4.506, "c": 22.202}, "sites": [["Sc", "6c", 0, 0, 0.1262], ["Sc", "6c", 0, 0, 0.3773], ["Rh", "3a", 0, 0, 0], ["Rh", "6c", 0, 0, 0.2517]], "relaxed_in": "r²SCAN", "starting_structure": "a calculated one from the Alexandria database"}, "values": {"filled_shells": {"Sc 3d": {"electrons_per_atom": 1.8, "centre_eV": -2.1, "lower_mark_eV": -3.8, "upper_mark_eV": -0.3}, "Rh 4d": {"electrons_per_atom": 8.5, "centre_eV": -2.71, "lower_mark_eV": -3.8, "upper_mark_eV": -1.6}}, "states_at_the_fermi_level_per_eV_per_atom": 0.6, "mean_states_per_eV_per_atom_in_ranges_from_the_fermi_level": {"−1.5 to 0 eV": 0.6, "−0.3 to 0 eV": 0.55, "0 to 0.3 eV": 0.53, "0 to 1.5 eV": 0.68}, "shares_at_the_fermi_level_percent": {"Sc 3d": 64, "Rh 4d": 8, "the rest": 28}, "states_at_the_fermi_level_per_eV_per_atom_of_its_element": {"Sc 3d": 0.68, "Rh 4d": 0.12}}, "ground_state": {"method": "r²SCAN", "program": "our DFT code", "energy_above_hull_meV_per_atom": 39, "magnetic_order": "none"}, "notes_on_the_results": {"notes": ["Within 1.5 eV of the Fermi level the density of states, per eV and atom and averaged over about 0.1 eV, is highest (1.38) at the upper end of that range. Within 1.5 eV of the Fermi level it is lowest (0.34) at +0.85 eV."]}, "run_times": {"this_property": ["Our DFT code, r²SCAN single point with density of states (7 atoms, 9×9×9 k-mesh, 17×17×17 k-mesh for the density of states): 20 s on 16 vCPUs (AMD EPYC)."]}}